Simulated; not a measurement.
{"formula": "NiCo2O6", "space_group": "Cmce", "property": "effective masses", "method": {"name": "r²SCAN+U+rVV10 without spin–orbit coupling or phonons, as the bare bands' conductivity masses, averaged over each edge's carriers at 300 K", "program": "The DFT code and BoltzTraP2 26.3.1", "known_error": "We have no test on magnets, whose masses depend strongly on the functional and the U."}, "notes": ["The layers lie in the ab plane.", "A carrier's mass is the harmonic mean over directions.", "The distance to the next band is the least at one k-point, among the states within 0.1 eV of the edge.", "The moments are held in their order, which a real crystal may have lost at 300 K. Another order, even of nearly the same energy, can halve or double a heavy mass.", "These masses can depend strongly on the U, and with the same U two codes differed by a quarter in one of our tests. Real carriers in such a crystal may hop as small polarons, which are left out.", "Coordinates of k are in the reciprocal axes of the conventional cell.", "The remaining notes are on the crystal's structure and ground state.", "In our tests on oxides, the gap in r²SCAN with a U missed measured ones by 0.5 eV on average, and was about as often too wide as too narrow.", "r²SCAN+U+rVV10 can choose the wrong magnetic order, or give one to a crystal that really has none."], "caution": "Some of these results are doubtful; see the notes after them.", "structure": {"cell": {"a": 8.4, "b": 4.828, "c": 8.818}, "sites": [["Ni", "4a", 0, 0, 0], ["Co", "8d", 0.3334, 0, 0], ["O", "8f", 0, 0.1674, 0.3944], ["O", "16g", 0.166, 0.1657, 0.1057]], "relaxed_in": "r²SCAN+U+rVV10 (U = 2.4 eV on Ni and 2.3 eV on Co)", "starting_structure": "a calculated one from the Materials Project"}, "values": {"electron_mass_mₑ": 2.0, "electron_masses_by_direction_mₑ": {"along a": 1.4, "along b": 1.5, "along c": 12}, "electron_mass_within_layers_mₑ": 1.4, "electron_density_of_states_mass_mₑ": 4.1, "effective_density_of_conduction_states_at_300_K_per_cm3": 2.1e+20, "conduction_bottom_at": "near k = (1, 0.32, 0)", "distance_to_the_next_conduction_band_of_its_spin_eV": 0.0, "hole_mass_mₑ": 1.8, "hole_masses_by_direction_mₑ": {"along c": 1.3, "along b": 1.4, "along a": 5.2}, "hole_mass_within_layers_mₑ": 2.2, "hole_density_of_states_mass_mₑ": 4.4, "effective_density_of_valence_states_at_300_K_per_cm3": 2.3e+20, "valence_top_at": "near k = (0.08, 0.4, 0)", "distance_to_the_next_valence_band_of_its_spin_eV": 0.02}, "ground_state": {"method": "r²SCAN+U+rVV10", "program": "dft", "energy_above_hull_meV_per_atom": 188, "magnetic_order": "antiferromagnetic"}, "notes_on_the_results": {"notes": ["The gap of these bands, 1.24 eV, is well under HSE06's, 2.15, but HSE06 can overstate the gaps of such compounds, so either may be the nearer."]}, "run_times": {"this_property": ["r²SCAN+U+rVV10 single point with band energies, 7 runs (18 atoms, 256 k-points, spin-polarised): from 28 s (bands at 19 k-points) to 74 s (bands at 320 k-points) on 16 vCPUs (AMD EPYC), summing to 6.2 min.", "BoltzTraP2, band interpolation and Boltzmann transport (18 atoms, 12 bands, 582 irreducible k-points): 33 s on 4 vCPUs (Intel Xeon).", "Together these used 1.7 vCPU-hours."]}}